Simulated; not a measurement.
{"formula": "LaMgRhIn3", "space_group": "Pmma", "property": "optical response and colour of a metal", "method": {"name": "r²SCAN", "program": "dft", "known_error": "In our tests on 21 metals, its reflectance near 633 nm missed the measured one by 4 percentage points in the median, but by 19 to 28 in copper, TiN and AuAl₂, and in an earlier test by 38 in VN."}, "notes": ["The spectrum is that of independent particles, without local fields or spin–orbit coupling. The free electrons' damping isn't calculated, but taken as 0.1 eV. The transitions between bands are smeared by 0.1 eV, and their lifetimes, which would smooth peaks and dips, are left out.", "A reflectance is a flat surface's at normal incidence, and the colour is that of its mirror reflection in daylight. They and ε are means over polarisations. The film is free-standing and has that mean ε, and the sunlight is AM1.5G. The sphere is far smaller than the wavelength, and a value for a range is a mean over photon energy.", "r²SCAN misplaces the f levels of La, so the transitions from or to them are unreliable.", "The lowest plasmon is taken as the first energy at which ε₁ rises through zero with an ε₂ under 2, or under 5 if that zero is sharp. The strongest peak of energy loss can lie far higher. Over 8 eV ε₁ often grazes zero, so the plasmon can be many eV wide, and another zero could have counted. Its energy hasn't been tested against measurement."], "values": {"unscreened_plasma_energy_of_free_electrons_eV": 3.53, "least_unscreened_plasma_energy_over_polarisations_eV": 3.44, "polarisation_of_plasmon_and_onset": "none, as they are those of the mean ε", "lowest_plasmon_eV": 12.33, "interband_onset_eV": null, "reflectance_percent": {"450 nm": 52, "550 nm": 59, "633 nm": 61, "650 nm": 60}, "permittivity_at_633_nm": {"ε1": -1.9, "ε2": 31}, "interband_ε2": {"0.5 eV": 29, "0.75 eV": 18, "1 eV": 17, "1.25 eV": 30, "1.5 eV": 34, "2 eV": 29, "3 eV": 13, "5 eV": 6.4}, "plasmonic_quality_−ε1/ε2_at_633_nm": 0.06, "colour_CIELAB": {"L*": 81, "a*": 0, "b*": 7, "C*": 7}, "sunlight_absorbed_by_an_opaque_piece_percent": 43, "daylight_through_a_10_nm_film_percent": 20, "width_of_hyperbolic_range_eV": 0.0, "absorption_of_a_small_sphere_in_water_um2_per_um3": {"400 to 700 nm": 15, "700 to 1350 nm": 3.6}, "mean_interband_ε2_from_800_to_2500_nm": 25}, "structure": {"cell": {"a": 8.363, "b": 4.401, "c": 7.446}, "sites": [["La", "2e", 0.25, 0, 0.3962], ["Mg", "2a", 0, 0, 0], ["Rh", "2e", 0.25, 0, 0.7934], ["In", "2f", 0.25, 0.5, 0.0518], ["In", "4j", 0.0583, 0.5, 0.6974]], "relaxed_in": "r²SCAN", "starting_structure": "a guess, made by putting other elements into another crystal's structure, and relaxing or resizing it with learned potentials"}, "ground_state": {"method": "r²SCAN", "program": "dft", "energy_above_hull_meV_per_atom": 0, "magnetic_order": "none"}, "notes_on_the_results": {"notes": ["The free electrons' plasma energy is 3.53 eV (3.5 along a, 3.7 along b and 3.4 along c). The mean ε₁ first rises through zero at 0.77 eV, but with an ε₂ of 20 that is too damped to count as a plasmon. The lowest zero that is sharp, or has little loss, is the plasmon at 12.33 eV.", "Up to 8 eV, the mean ε₂ of the transitions between bands has a local peak of 34 at 1.5 eV. It is already over 1 at 0.3 eV, the lowest energy that is looked at, so no onset is given. A clear window, in which it stays under 1 just above the plasmon, is looked for only where the plasmon lies under 5 eV.", "At 633 nm, by axis, ε is 0.53 + 33i along a, 0.41 + 27i along b and −6.5 + 32i along c. Depending on the polarisation, it reflects 61% along a, 58% along b and 65% along c, a contrast of 6 points by the unrounded values.", "The absorption of a small sphere of it in water has no strong, clear peak between 0.5 and 5 eV, but rises to 82 μm² per μm³ by 5 eV. The sphere's plasmon needs ε₁ near −3.5 and a small ε₂.", "From 3.11 eV to 3.53 eV, ε₁ is negative for one polarisation and positive for another, and that is the widest of several such stretches. But to count as hyperbolic it has to be larger in size than ε₂ in both, and no such range is 0.05 eV wide. Within that stretch it comes nearest at 3.32 eV, where ε is −1.2 + 13i along a, −0.96 + 12i along b and 0.95 + 14i along c."]}, "run_times": {"this_property": ["r²SCAN single point with independent-particle optics (12 atoms, 224 k-points, 112-point k-mesh for the optics, 189 bands, k·p interpolation between the k-points): 2.4 min on 4 vCPUs (AMD EPYC)."]}}